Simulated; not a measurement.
{"formula": "Ba3GeS5", "space_group": "Pnma", "property": "band gap under pressure", "method": {"name": "r²SCAN+rVV10, from cells of slightly less and more volume with the shape and atoms relaxed, at 0 K", "program": "dft", "known_error": "In our tests of r²SCAN on nine mostly stiff crystals without moments, the gap's dE/d ln V was on average 1.0 eV from the measured one and its dE/dP 7 meV per GPa, though a soft crystal's error per GPa can be many times that."}, "notes": ["The remaining notes are on the crystal's structure and ground state.", "The gap in r²SCAN+rVV10 is typically 20 to 30% too narrow, by our tests."], "caution": "Some of these results are doubtful; see the notes after them.", "structure": {"cell": {"a": 12.001, "b": 9.564, "c": 8.599}, "sites": [["Ba", "4c", 0.0203, 0.25, 0.1128], ["Ba", "8d", 0.182, 0.0179, 0.5761], ["Ge", "4c", 0.4008, 0.25, 0.8054], ["S", "4c", 0.2188, 0.25, 0.8493], ["S", "4c", 0.2657, 0.25, 0.3182], ["S", "4c", 0.4988, 0.25, 0.0201], ["S", "8d", 0.0557, 0.5593, 0.1801]], "relaxed_in": "r²SCAN+rVV10", "starting_structure": "a measured one from the Crystallography Open Database"}, "values": {"gap_slope_with_pressure_meV_per_GPa": 2.9, "gap_slope_with_log_volume_eV": -0.13, "least_direct_gap_slope_with_log_volume_eV": -0.23, "hydrostatic_bulk_modulus_GPa": 43.5}, "ground_state": {"method": "r²SCAN+rVV10", "program": "dft", "energy_above_hull_meV_per_atom": 0, "band_gap_eV": 2.51, "magnetic_order": "none"}, "notes_on_the_results": {"notes": ["With 2% less and more volume (steps of 0.02 in ln V), and the shape and atoms relaxed, the pressure changes by +0.91 and −0.83 GPa, which is a bulk modulus of 43.5 GPa. Each 1% of volume changes a by 0.41%, b by 0.19% and c by 0.40%.", "The r²SCAN+rVV10 gap changes by +3 meV when squeezed and by −2 meV when stretched, so dE/d ln V is −0.13 eV and dE/dP is 2.9 meV per GPa.", "The least direct gap changes by +4 meV when squeezed and by −5 meV when stretched, so its dE/d ln V is −0.23 eV and its dE/dP is 5.2 meV per GPa.", "A slope of under 1 eV in the volume is within the method's error, so even its sign is unsure."]}, "run_times": {"this_property": ["r²SCAN+rVV10 relaxation in a fixed cell, 6 runs (36 atoms, 54 k-points): from 23 s (1 step) to 66 s (5 steps) on 16 vCPUs (AMD EPYC), summing to 4.8 min.", "r²SCAN+rVV10 single point with band energies, 3 runs (36 atoms, 12 k-points, bands at 23 k-points): 27 to 28 s each on 16 vCPUs (AMD EPYC), summing to 83 s.", "Together these used 1.7 vCPU-hours."]}}